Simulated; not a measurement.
{"formula": "Ca6GeO8", "space_group": "Fm-3m", "property": "Seebeck coefficient against doping and temperature", "of": {"carriers": "holes"}, "method": {"name": "Boltzmann equation at a constant relaxation time, on HSE06's bands with spin–orbit coupling", "program": "The DFT code and BoltzTraP2 26.3.1", "known_error": "In our only tests with gaps over 1 eV in r²SCAN, on three oxides and TiCoSb, whose gaps reach 2.2 eV, it fell short of all 14 measured coefficients, typically by a third. Our tests had bands that were fitted to HSE06's levels at fewer k-points."}, "notes": ["Each mass is that of one parabolic band with as many holes and the same conductivity or Seebeck coefficient.", "While one sign of carrier conducts, the coefficient depends on how the relaxation time changes with energy, and not on its length. The second set of values has scattering in proportion to the density of states, which in doped crystals missed measurements by more, nearly always falling short, and sometimes had the wrong sign.", "Doping only moves the Fermi level in the static crystal's bands, which is crude at 10²¹ per cm³. Phonon drag and polarons are left out, and whether the crystal can be so doped or so heated isn't calculated.", "The remaining notes are on the crystal's structure and ground state.", "The gap in r²SCAN is typically 20 to 30% too narrow, by our tests."], "caution": "Some of these results are doubtful; see the notes after them.", "values": {"net_doping_per_cm3": [1e+18, 1e+19, 1e+20, 1e+21], "seebeck_coefficient_microvolt_per_K": {"300 K": [768, 570, 372, 182], "600 K": [831, 633, 434, 237], "900 K": [858, 659, 461, 262]}, "seebeck_coefficient_with_scattering_by_density_of_states_microvolt_per_K": {"300 K": [707, 509, 315, 143], "600 K": [803, 605, 407, 215], "900 K": [841, 643, 445, 248]}, "conductivity_over_relaxation_time_1e18_per_ohm_m_s": {"300 K": [0.013, 0.13, 1.3, 12], "600 K": [0.011, 0.11, 1.1, 10], "900 K": [0.0085, 0.085, 0.85, 8.2]}, "fermi_level_below_the_valence_band_top_eV": {"300 K": [-0.16, -0.1, -0.04, 0.03], "600 K": [-0.38, -0.27, -0.15, -0.02], "900 K": [-0.63, -0.45, -0.27, -0.08]}, "conductivity_mass_in_electron_masses": {"300 K": [2.2, 2.2, 2.2, 2.3], "600 K": [2.7, 2.7, 2.7, 2.8], "900 K": [3.3, 3.3, 3.3, 3.4]}, "seebeck_mass_in_electron_masses": {"300 K": [8.4, 8.4, 8.4, 8.2], "600 K": [6.8, 6.8, 6.8, 6.5], "900 K": [5.6, 5.6, 5.6, 5.4]}, "highest_power_factor_over_relaxation_time_1e10_W_per_m_K2_s": {"300 K": 41, "600 K": 57, "900 K": 56}, "doping_at_that_power_factor_per_cm3": {"300 K": 1e+21, "600 K": 1e+21, "900 K": 1e+21}, "seebeck_coefficient_at_that_power_factor_microvolt_per_K": {"300 K": 182, "600 K": 237, "900 K": 262}, "gap_of_these_bands_eV": 4.36}, "structure": {"cell": {"a": 9.4}, "sites": [["Ca", "24d", 0, 0.25, 0.25], ["Ge", "4a", 0, 0, 0], ["O", "8c", 0.25, 0.25, 0.25], ["O", "24e", 0.2092, 0, 0]], "relaxed_in": "r²SCAN", "starting_structure": "a calculated one from the Alexandria database"}, "ground_state": {"method": "r²SCAN", "program": "dft", "energy_above_hull_meV_per_atom": 71, "magnetic_order": "none"}, "notes_on_the_results": {"notes": ["HSE06's levels were calculated at every k-point. A rough fit to them, from r²SCAN's bands, served only to choose the first of those k-points.", "The bands have a gap of 4.36 eV, against a gap of 3.23 eV in r²SCAN with spin–orbit coupling.", "Within 0.3 eV of their top, the valence bands have maxima at X (3 valleys), at Γ (one valley, shared by 2 bands, 0.01 eV lower), at X (3 valleys, 0.02 eV lower) and at Γ (one valley, 0.05 eV lower). Valleys with a barrier of under 15 meV between them count as one. Where two bands cross, the interpolation can make the crossing look like a valley.", "The sums count the calculated bands' states within 1.2 eV of the band edges, with BoltzTraP2's limit on the Fermi function's argument (fd._FD_XMAX) set to 60. For the second set, our script finds the mean squared velocity at each energy in bins of 0.005 meV, on up to eight randomly shifted k-meshes.", "BoltzTraP2 interpolated the bands from 63 k-points that symmetry leaves distinct, and misses further points near the edges by about 1 meV. As a check, the sums were repeated with those further points in the interpolation, with other random shifts. That changes the given tables of Seebeck coefficients and conductivities by 1% or less, with a coefficient's size taken as at least 86 μV/K and at most 500.", "The highest power factor is sought among the dopings of 10¹⁷ to 10²¹ per cm³ that give the coefficient the carriers' own sign, and leave the Fermi level within 0.5 eV of the gap. At 300, 600 and 900 K it is still rising at one of those limits."]}, "run_times": {"this_property": ["r²SCAN+SOC single point with band energies, 3 runs (15 atoms, 4×4×4 k-mesh): from 11 s (bands at 10 k-points) to 28 s (bands at 73 k-points) on 16 vCPUs (AMD EPYC), summing to 52 s.", "r²SCAN+SOC single point with band energies (15 atoms, 4×4×4 k-mesh, bands at 3 k-points): 22 s on 4 vCPUs (AMD EPYC).", "Gaussian-process model of a hybrid's correction to the bands, 3 runs: 1 to 2 s each on 4 vCPUs (AMD EPYC), summing to 5 s.", "HSE06+SOC single point with band energies, 2 runs (15 atoms, 16 k-points, light settings): 60 s (bands at 14 k-points) and 79 s (bands at 18 k-points) on 16 vCPUs (AMD EPYC).", "HSE06+SOC single point with band energies (15 atoms, 16 k-points, bands at 91 k-points, light settings): 8.9 min on 16 vCPUs (Intel Xeon).", "BoltzTraP2, band interpolation and Boltzmann transport, 2 runs (15 atoms, 15 bands): 32 s (63 irreducible k-points) and 40 s (91 irreducible k-points) on 4 vCPUs (Intel Xeon).", "BoltzTraP2, band interpolation and search for valleys (15 atoms, 15 bands, 63 irreducible k-points): 2 s on 4 vCPUs (Intel Xeon).", "Together these used 3.3 vCPU-hours."]}}